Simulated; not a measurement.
{"title": "First ligand exchange, on hydroxylated wurtzite ZnO(0001), with 5.6 bridging OH per nm²: InEt₃ binds at O–H and loses Et as C₂H₆", "sort": "first ligand exchange", "process": "Steps of this sort occur in a precursor's half-cycle of atomic layer deposition. These molecules and this surface are one of many combinations that were calculated for comparison, and need not be a working process.", "equation": "O–H* + InEt₃ → O–InEt₂* + C₂H₆", "notation": "A star marks what is bound to the surface. Et is ethyl.", "surface": "hydroxylated wurtzite ZnO(0001), with 5.6 bridging OH per nm²", "molecules": ["InEt₃, triethylindium", "C₂H₆, ethane"], "series": [{"series": "on several surfaces: InEt₃ binds at X–H and loses Et as C₂H₆", "what_changes": "the surface", "here": "hydroxylated wurtzite ZnO(0001), with 5.6 bridging OH per nm²"}, {"series": "on hydroxylated wurtzite ZnO(0001), with 5.6 bridging OH per nm²: MEt₃ binds at O–H and loses Et as C₂H₆", "what_changes": "the central atom M", "here": "In"}, {"series": "on hydroxylated wurtzite ZnO(0001), with 5.6 bridging OH per nm²: InL₃ binds at O–H and loses L as HL", "what_changes": "the ligand L", "here": "Et"}], "method": {"slab": "The slab was cut from the bulk crystal, with 4 bilayers, of which the lowest 2 are held. It has one OH for every two top Zn, at places that were sought with the learned potential PET-MAD and ranked in r²SCAN+rVV10. Its back has H on half of the O, which fills its bands. The cell has r²SCAN+rVV10's own lattice constants. The slab is undoped, so the field of the crystal's spontaneous polarisation isn't screened by carriers. For this record DFT relaxed all but the 54 held atoms of the slab's 114 (Zn₄₈H₁₂O₅₄), in a periodic cell of 11.17 by 11.17 Å at 120° (1.08 nm²) that is 30 Å high.", "dft": "Plane-wave PAW DFT in our DFT code, with a cutoff of 540 eV (around which the plane waves fade out), the Γ point alone, Gaussian smearing of 0.01 eV and a dipole correction. Each gas is one molecule in a box, at the same cutoff. Structures were converged on r²SCAN+rVV10's own forces, to 0.03 eV/Å unless a doubt says otherwise, by our optimiser, in which a learned potential only chooses the next point. Each energy is then a single point with a search for lower electronic states, magnetic ones included. The values in HSE06-D3(BJ), rev-vdW-DF2, RPBE and ωB97M-V are such single points on r²SCAN+rVV10's structures, and not those methods' own minima or saddles. RPBE has no dispersion term, so can put a state that dispersion binds, as it does a large adsorbed molecule, far too high.", "search": "Paths were searched with the potential PET-MAD (PET-MAD-S 1.6, learned from r²SCAN without spin), with D3(BJ) added. From 16 choices of reacting atoms it relaxed 252 poses with the bonds half made, tried to climb from 35 of them to saddles, and drove the bonds from 20 other starts, and found 49 paths, repeats included. The choices were of these sorts: at an OH bonded to three Zn, with that group's own hydrogen; at an OH bonded to three Zn, with the proton of a neighbour, an OH bonded to three Zn; at an O atom bonded to four Zn, with the proton of a neighbour, an OH bonded to three Zn; at an OH bonded to three Zn, with that group's own hydrogen, from a start that also touches an O atom bonded to four Zn; at an OH bonded to three Zn, with that group's own hydrogen, from a start that also touches an OH bonded to three Zn. A second learned potential made 192 further searches for saddles and relaxed 200 poses of the adsorbed gas. 10 of the lowest paths were then tried in DFT. The record gives one that runs downhill from the gas if there is one, and otherwise the lowest, preferring those without side reactions. Each saddle has a negative curvature in DFT, and was followed down on both sides. A lower path, or another reaction altogether, may exist. Any barrier between the gas and the path's start wasn't searched for in DFT.", "zero_point_terms": "They are harmonic, from the vibrations of 16 atoms at and around the reacting bonds, with all the others held. Each is for r²SCAN+rVV10's own states, and needn't suit a method whose value is between others. None is given for a value whose free molecule isn't wholly among those atoms.", "warnings": "The optimiser's points go through the program's interface for dynamics, which can warn of a trajectory's energy whenever the search jumps to an unrelated structure. A real change of electronic state at a given structure shows against its single point, and is then listed as a doubt."}, "known_errors": ["This sort of step missed our check against measurements. Against 4 measured apparent activation energies, of silanes with silica's OH and of water with Al–CH₃, with zero-point terms added, r²SCAN+rVV10 was off by 0.27 eV on average (31% of their mean size), and too low in 2. On the same structures the error was 0.26 eV (30%) in HSE06-D3(BJ), 0.28 eV (33%) in rev-vdW-DF2, 0.48 eV (56%) in RPBE. Of 5 differences over 0.3 eV between those cases, r²SCAN+rVV10 had the right sign in 3, and was off by 0.45 eV (55%) on average. One reference was measured in supercritical CO₂, and one is our slope through two measured rates. No barrier of a metal precursor, or on a nitride, was checked. As a rough test of energies, one molecule's ligand exchanges in r²SCAN+rVV10 released this share of a whole cycle's measured heat, which includes the film's condensation: 72% for Al₂O₃.", "In 97 random steps of this kind, searched with one potential, a second search with twice the tries found a path more than 0.1 eV lower, or one with no barrier, in 16, where barriers averaged 0.9 eV. Three slower ones hadn't ended, and neither search can find a mechanism that wasn't among its routes.", "On our structures, mostly of non-metals, VASP's single points repeated 133 of r²SCAN+rVV10's barriers to 0.008 eV on average (1% of their mean size), and 159 reaction energies to 0.012 eV (1%). A finer k-mesh moved such values by under 0.01 eV on average (under 1%), and by 0.17 eV at most.", "Energies are electronic ones, extrapolated to no smearing, with no zero-point, thermal or entropy terms and no spin–orbit coupling. They hold for this slab and coverage, and the slab's size wasn't varied for this case."], "doubts": ["Some of these results are doubtful; see the notes after them."], "reacting_bonds": {"site_and_mechanism": "at an OH bonded to three Zn, with that group's own hydrogen, from a start that also touches an OH bonded to three Zn", "bonds_to_form": ["H109–C124", "In115–O103"], "bonds_to_break": ["O103–H109", "In115–C124"], "pairs_that_the_search_drew_together": ["In115–O106"]}, "outcome": "Three saddles were found on the path.", "values": [{"quantity": "barrier", "definition": "The energy of saddle 3 less that of intermediate 3. It's the path's largest rise from a minimum to a later saddle.", "eV": {"r²SCAN+rVV10": 0.76, "HSE06-D3(BJ)": 0.9, "rev-vdW-DF2": 0.8, "RPBE": 1.01, "ωB97M-V": 0.92}, "agreement": "The slab's 4 methods with dispersion span 0.16 eV, or 21% of r²SCAN+rVV10's value.", "zero_point_term_to_add_eV": {"r²SCAN+rVV10": -0.12}}, {"quantity": "saddle's energy from the gas", "definition": "The energy of saddle 2 less that of the reactants apart. It's negative where the saddle lies below the gas's level. In rev-vdW-DF2 and RPBE, another of the path's saddles or minima gives a larger value, which is the one given.", "eV": {"r²SCAN+rVV10": -1.31, "HSE06-D3(BJ)": -1.33, "rev-vdW-DF2": -0.96, "RPBE": 0.69, "ωB97M-V": -1.13}, "agreement": "The slab's 4 methods with dispersion agree on the sign, and span 0.37 eV, or 28% of r²SCAN+rVV10's value. RPBE, without dispersion, has the opposite sign to r²SCAN+rVV10."}, {"quantity": "reverse barrier", "definition": "The energy of saddle 2 less that of the path's end. It's the largest such rise on the way back from the path's end. In rev-vdW-DF2 and RPBE, another of the path's saddles or minima gives a larger value, which is the one given.", "eV": {"r²SCAN+rVV10": 1.28, "HSE06-D3(BJ)": 1.22, "rev-vdW-DF2": 1.26, "RPBE": 1.37, "ωB97M-V": 1.33}, "agreement": "The slab's 4 methods with dispersion span 0.11 eV, or 9% of r²SCAN+rVV10's value.", "zero_point_term_to_add_eV": {"r²SCAN+rVV10": -0.05}}, {"quantity": "adsorption energy", "definition": "The energy of the path's start less that of the reactants apart. It's negative where the gas binds, before it reacts. Only places near the reacting sites were searched.", "eV": {"r²SCAN+rVV10": -1.91, "HSE06-D3(BJ)": -1.99, "rev-vdW-DF2": -1.5, "RPBE": -0.05, "ωB97M-V": -1.84}, "agreement": "The slab's 4 methods with dispersion agree on the sign, and span 0.49 eV, or 26% of r²SCAN+rVV10's value. RPBE, without dispersion, has the same sign as r²SCAN+rVV10."}, {"quantity": "reaction energy", "definition": "The energy of the products apart less that of the reactants apart. It's negative where the step releases energy. The surface after was relaxed from this path's end, and may not be in its lowest form.", "eV": {"r²SCAN+rVV10": -2.17, "HSE06-D3(BJ)": -2.14, "rev-vdW-DF2": -1.91, "RPBE": -1.0, "ωB97M-V": -2.03}, "agreement": "The slab's 4 methods with dispersion agree on the sign, and span 0.26 eV, or 12% of r²SCAN+rVV10's value. RPBE, without dispersion, has the same sign as r²SCAN+rVV10."}, {"quantity": "reaction energy to the lowest product found", "definition": "The same equation's energy, to the lowest product of a separate search over sites and conformers, which a learned potential proposed and DFT relaxed. No path to that product was calculated. This case's series take this value. Its route or site, before it relaxed: at an OH bonded to three Zn, with that group's own hydrogen, from a start that also touches an OH bonded to three Zn. In it O103 is bonded to Zn92, Zn97, In115 and Zn95; O106 is bonded to H112, Zn102 and In115; In115 is bonded to O103, O106, C131 and C117.", "eV": {"r²SCAN+rVV10": -2.45, "HSE06-D3(BJ)": -2.42, "rev-vdW-DF2": -2.16, "RPBE": -1.2, "ωB97M-V": -2.33}, "agreement": "The slab's 4 methods with dispersion agree on the sign, and span 0.29 eV, or 12% of r²SCAN+rVV10's value. RPBE, without dispersion, has the same sign as r²SCAN+rVV10."}, {"quantity": "reaction energy before anything leaves", "definition": "The energy of the path's end less that of the reactants apart.", "eV": {"r²SCAN+rVV10": -2.59, "HSE06-D3(BJ)": -2.55, "rev-vdW-DF2": -2.22, "RPBE": -0.69, "ωB97M-V": -2.46}, "agreement": "The slab's 4 methods with dispersion agree on the sign, and span 0.37 eV, or 14% of r²SCAN+rVV10's value. RPBE, without dispersion, has the same sign as r²SCAN+rVV10."}, {"quantity": "desorption energy of what leaves", "definition": "The energy of the products apart less that of the path's end. It includes the surface's relaxation afterwards, and no barrier to it was searched for.", "eV": {"r²SCAN+rVV10": 0.42, "HSE06-D3(BJ)": 0.4, "rev-vdW-DF2": 0.31, "RPBE": -0.31, "ωB97M-V": 0.44}, "agreement": "The slab's 4 methods with dispersion agree on the sign, and span 0.13 eV, or 31% of r²SCAN+rVV10's value. RPBE, without dispersion, has the opposite sign to r²SCAN+rVV10."}], "rate_constants": {"about": "log₁₀ of rates in s⁻¹ over one saddle at one site, by harmonic transition-state theory. Each takes its method's energies, and r²SCAN+rVV10's quantum vibrations of the atoms that the zero-point terms cover, with those under 50 cm⁻¹ raised to that. The spread is that of the methods with dispersion. It isn't the whole error, since tunnelling, other paths, anharmonic motion and the other atoms' entropy are left out. None is given where a barrier is too low for the theory, or from a molecule that the method binds by under 3kT. They haven't been checked against measurements, and aren't rates of growth or etching.", "tables": [{"of": "From intermediate 3 over saddle 3.", "rates": [{"celsius": 100, "log10_per_second": {"r²SCAN+rVV10": 3.7, "HSE06-D3(BJ)": 1.9, "rev-vdW-DF2": 3.2, "RPBE": 0.3, "ωB97M-V": 1.6}, "spread_in_decades": 2.1}, {"celsius": 200, "log10_per_second": {"r²SCAN+rVV10": 5.6, "HSE06-D3(BJ)": 4.1, "rev-vdW-DF2": 5.2, "RPBE": 2.9, "ωB97M-V": 3.9}, "spread_in_decades": 1.7}, {"celsius": 300, "log10_per_second": {"r²SCAN+rVV10": 6.8, "HSE06-D3(BJ)": 5.6, "rev-vdW-DF2": 6.4, "RPBE": 4.6, "ωB97M-V": 5.4}, "spread_in_decades": 1.4}, {"celsius": 400, "log10_per_second": {"r²SCAN+rVV10": 7.6, "HSE06-D3(BJ)": 6.6, "rev-vdW-DF2": 7.3, "RPBE": 5.7, "ωB97M-V": 6.4}, "spread_in_decades": 1.2}]}, {"of": "Backwards from the path's end over saddle 2. The molecule can desorb instead, so this doesn't rank gases by how readily they react. In rev-vdW-DF2 and RPBE another saddle or minimum gives a larger rise, so there the step is probably slower.", "rates": [{"celsius": 100, "log10_per_second": {"r²SCAN+rVV10": -4.0, "HSE06-D3(BJ)": -3.1, "rev-vdW-DF2": -2.2, "RPBE": null, "ωB97M-V": -4.6}, "spread_in_decades": 2.4}, {"celsius": 200, "log10_per_second": {"r²SCAN+rVV10": -0.4, "HSE06-D3(BJ)": 0.3, "rev-vdW-DF2": 1.0, "RPBE": null, "ωB97M-V": -0.9}, "spread_in_decades": 1.9}, {"celsius": 300, "log10_per_second": {"r²SCAN+rVV10": 1.9, "HSE06-D3(BJ)": 2.5, "rev-vdW-DF2": 3.1, "RPBE": null, "ωB97M-V": 1.5}, "spread_in_decades": 1.6}, {"celsius": 400, "log10_per_second": {"r²SCAN+rVV10": 3.5, "HSE06-D3(BJ)": 4.0, "rev-vdW-DF2": 4.5, "RPBE": null, "ωB97M-V": 3.2}, "spread_in_decades": 1.3}]}]}, "notes": ["Where two minima follow each other on the path, the saddle between them wasn't located. They can differ in conformation or in bonding."], "states": {"about": "All of these are r²SCAN+rVV10's, unless a key names another method. An atom's number is its place in the cell, and a bonded neighbour is any atom within about 1.3 times the sum of the covalent radii, which at a saddle can be a mere contact. Energies count from the surface before the step, with any arriving gas far away. An imaginary wavenumber is from DFT's curvature along a direction that the optimiser's model gave, so its size is a lower limit. Stiff vibrations are the harmonic ones above 1300 cm⁻¹, of the atoms around the reacting bonds alone. A slab's gap and edges are those of the whole thin slab at its k-points, surface states and underside included, so they aren't the material's own. Where a molecule has no bound empty level, its LUMO is a state of its box. The dipole is the whole cell's, and is positive where its positive end is on top.", "in_order": [{"state": "the surface before the step", "is": "a minimum", "lengths_Å": {"O103–H109": 0.96}, "stiff_vibrations_per_cm": [3829, 3830], "bonded_neighbours_Å": {"O103": "H109 0.96, Zn97 2.09, Zn92 2.20, Zn95 2.20", "O106": "H112 0.96, Zn102 2.09, Zn92 2.20, Zn94 2.21", "H109": "O103 0.96"}, "bader_charges_e": {"O103": -1.25, "O106": -1.25, "H109": 0.54}, "gap_eV": {"r²SCAN+rVV10": 1.57, "HSE06-D3(BJ)": 2.86}, "band_edges_from_the_vacuum_eV": {"r²SCAN+rVV10": {"highest_filled": -4.23, "lowest_empty": -2.67}, "HSE06-D3(BJ)": {"highest_filled": -4.99, "lowest_empty": -2.13}}, "dipole_e_Å": 0.35}, {"state": "the arriving gas", "is": "a molecule of InC₆H₁₅", "lengths_Å": {"In115–C124": 2.19}, "stiff_vibrations_per_cm": [1447, 3016, 3047], "bonded_neighbours_Å": {"In115": "C117 2.19, C131 2.19, C124 2.19", "C124": "H128 1.09, H129 1.10, C123 1.53, In115 2.19"}, "bader_charges_e": {"In115": 1.18, "C124": -0.32}, "homo_lumo_gap_eV": {"r²SCAN+rVV10": 4.12, "HSE06-D3(BJ)": 4.77}}, {"state": "the path's start", "is": "a minimum", "energy_eV": -1.91, "lengths_Å": {"H109–C124": 4.05, "In115–O103": 4.97, "O103–H109": 0.96, "In115–C124": 2.25, "In115–O106": 2.18}, "stiff_vibrations_per_cm": [1469, 2858, 2991, 3435, 3819], "bonded_neighbours_Å": {"O103": "H109 0.96, Zn97 2.07, Zn100 2.16, Zn91 2.21", "O106": "H112 0.98, Zn102 1.94, In115 2.18", "H109": "O103 0.96", "In115": "O106 2.18, C117 2.19, C131 2.20, C124 2.25", "C124": "H128 1.10, H129 1.11, C123 1.52, In115 2.25"}, "bader_charges_e": {"O103": -1.25, "O106": -1.29, "H109": 0.56, "In115": 1.33, "C124": -0.33, "sum over the atoms from the gas": -0.05}, "gap_eV": {"r²SCAN+rVV10": 1.32, "HSE06-D3(BJ)": 2.29}, "dipole_e_Å": -0.38, "other_bonds_since_the_reactants": "Zn91–O103 and Zn100–O103 formed, and Zn91–O105, Zn92–O103, Zn92–O106, Zn94–O106 and Zn95–O103 parted"}, {"state": "saddle 1", "is": "a saddle", "energy_eV": -1.35, "lengths_Å": {"H109–C124": 3.48, "In115–O103": 4.44, "O103–H109": 0.96, "In115–C124": 2.52, "In115–O106": 2.15}, "angles_deg": {"O103–H109–C124": 93, "In115–C124–H109": 81, "H109–O103–In115": 54, "C124–In115–O103": 56}, "imaginary_wavenumber_per_cm": 374, "stiff_vibrations_per_cm": [1394, 3056, 3171, 3472, 3816], "bonded_neighbours_Å": {"O103": "H109 0.96, Zn97 2.08, Zn91 2.16, Zn100 2.26", "O106": "H112 0.98, Zn102 1.98, In115 2.15", "H109": "O103 0.96", "In115": "O106 2.15, C117 2.19, C131 2.19, C124 2.52", "C124": "H129 1.09, H128 1.09, C123 1.52, Zn95 2.23, In115 2.52"}, "bader_charges_e": {"O103": -1.25, "O106": -1.29, "H109": 0.55, "In115": 1.32, "C124": -0.44}, "gap_eV": {"r²SCAN+rVV10": 1.27, "HSE06-D3(BJ)": 2.21}, "dipole_e_Å": -0.08, "other_bonds_since_the_reactants": "Zn91–O103, Zn95–C124 and Zn100–O103 formed, and Zn91–O105, Zn92–O103, Zn92–O106, Zn94–O106 and Zn95–O103 parted"}, {"state": "intermediate 1", "is": "a minimum", "energy_eV": -1.41, "lengths_Å": {"H109–C124": 3.52, "In115–O103": 4.54, "O103–H109": 0.96, "In115–C124": 2.84, "In115–O106": 2.11}, "other_bonds_since_the_reactants": "Zn91–O103, Zn95–C124 and Zn100–O103 formed, and Zn91–O105, Zn92–O103, Zn92–O106, Zn94–O106 and Zn95–O103 parted"}, {"state": "intermediate 2", "is": "a minimum", "energy_eV": -1.39, "lengths_Å": {"H109–C124": 3.64, "In115–O103": 4.17, "O103–H109": 0.96, "In115–C124": 3.68, "In115–O106": 2.1}, "other_bonds_since_the_reactants": "Zn91–O103 and Zn95–C124 formed, and Zn91–O105, Zn92–O103, Zn92–O106, Zn93–O104, Zn94–O106, Zn95–O103 and Zn95–O107 parted"}, {"state": "saddle 2", "is": "a saddle", "energy_eV": -1.31, "lengths_Å": {"H109–C124": 3.24, "In115–O103": 3.5, "O103–H109": 0.96, "In115–C124": 3.93, "In115–O106": 2.11}, "angles_deg": {"O103–H109–C124": 130, "In115–C124–H109": 59, "H109–O103–In115": 88, "C124–In115–O103": 64}, "imaginary_wavenumber_per_cm": 87, "stiff_vibrations_per_cm": [1466, 2950, 3072, 3320, 3793], "bonded_neighbours_Å": {"O103": "H109 0.96, Zn97 1.93", "O106": "H112 0.99, Zn102 1.98, In115 2.11", "H109": "O103 0.96", "In115": "O106 2.11, C117 2.15, C131 2.18", "C124": "H129 1.09, H128 1.10, C123 1.53, Zn95 2.01"}, "bader_charges_e": {"O103": -1.23, "O106": -1.29, "H109": 0.53, "In115": 1.32, "C124": -0.3}, "gap_eV": {"r²SCAN+rVV10": 1.37, "HSE06-D3(BJ)": 2.33}, "dipole_e_Å": -0.21, "other_bonds_since_the_reactants": "Zn95–C124 formed, and Zn91–O105, Zn92–O103, Zn92–O106, Zn93–O104, Zn94–O106, Zn95–O103 and Zn95–O107 parted"}, {"state": "intermediate 3", "is": "a minimum", "energy_eV": -2.28, "lengths_Å": {"H109–C124": 2.28, "In115–O103": 2.19, "O103–H109": 0.97, "In115–C124": 4.12, "In115–O106": 2.15}, "stiff_vibrations_per_cm": [1474, 2945, 3060, 3518, 3725], "bonded_neighbours_Å": {"O103": "H109 0.97, Zn97 1.96, In115 2.19", "O106": "H112 0.98, Zn102 1.95, In115 2.15", "H109": "O103 0.97", "In115": "O106 2.15, O103 2.19, C117 2.16, C131 2.19", "C124": "H129 1.09, H128 1.10, C123 1.53, Zn95 2.02"}, "bader_charges_e": {"O103": -1.26, "O106": -1.28, "H109": 0.57, "In115": 1.43, "C124": -0.31}, "gap_eV": {"r²SCAN+rVV10": 1.4, "HSE06-D3(BJ)": 2.36}, "dipole_e_Å": -0.49, "other_bonds_since_the_reactants": "Zn95–C124 formed, and Zn91–O105, Zn92–O103, Zn92–O106, Zn93–O104, Zn94–O106, Zn95–O103 and Zn95–O107 parted"}, {"state": "intermediate 4", "is": "a minimum", "energy_eV": -2.24, "lengths_Å": {"H109–C124": 2.05, "In115–O103": 2.21, "O103–H109": 0.97, "In115–C124": 4.19, "In115–O106": 2.13}, "other_bonds_since_the_reactants": "Zn95–C124 formed, and Zn91–O105, Zn92–O106, Zn93–O104, Zn94–O106, Zn95–O103 and Zn95–O107 parted"}, {"state": "saddle 3", "is": "a saddle", "energy_eV": -1.52, "lengths_Å": {"H109–C124": 1.35, "In115–O103": 2.16, "O103–H109": 1.31, "In115–C124": 3.66, "In115–O106": 2.16}, "angles_deg": {"O103–H109–C124": 159, "In115–C124–H109": 46, "H109–O103–In115": 110, "C124–In115–O103": 45}, "imaginary_wavenumber_per_cm": 1198, "stiff_vibrations_per_cm": [1383, 1464, 1627, 2973, 3016, 3464], "bonded_neighbours_Å": {"O103": "Zn97 2.02, Zn92 2.04, In115 2.16", "O106": "H112 0.98, Zn102 1.96, In115 2.16", "H109": "C124 1.35", "In115": "O103 2.16, O106 2.16, C117 2.17, C131 2.19", "C124": "H128 1.10, H129 1.10, H109 1.35, C123 1.54, Zn95 2.37"}, "bader_charges_e": {"O103": -1.25, "O106": -1.29, "H109": 0.39, "In115": 1.43, "C124": -0.33}, "gap_eV": {"r²SCAN+rVV10": 1.62, "HSE06-D3(BJ)": 2.64}, "dipole_e_Å": -0.36, "other_bonds_since_the_reactants": "Zn95–C124 formed, and Zn91–O105, Zn92–O106, Zn93–O104, Zn94–O106, Zn95–O103 and Zn95–O107 parted"}, {"state": "the path's end", "is": "a minimum", "energy_eV": -2.59, "lengths_Å": {"H109–C124": 1.09, "In115–O103": 2.14, "O103–H109": 2.81, "In115–C124": 3.64, "In115–O106": 2.2}, "stiff_vibrations_per_cm": [1393, 1494, 1512, 3011, 3074, 3090, 3635], "bonded_neighbours_Å": {"O103": "Zn97 2.03, Zn92 2.08, Zn95 2.11, In115 2.14", "O106": "H112 0.97, Zn102 1.97, In115 2.20", "H109": "C124 1.09", "In115": "O103 2.14, O106 2.20, C117 2.17, C131 2.19", "C124": "H128 1.09, H129 1.09, H109 1.09, C123 1.52"}, "bader_charges_e": {"O103": -1.28, "O106": -1.28, "H109": -0.02, "In115": 1.43, "C124": 0.04}, "gap_eV": {"r²SCAN+rVV10": 1.64, "HSE06-D3(BJ)": 2.69}, "dipole_e_Å": -0.3, "other_bonds_since_the_reactants": "Zn91–O105, Zn92–O106, Zn93–O104, Zn94–O106 and Zn95–O107 parted"}, {"state": "the surface after the step", "is": "a minimum", "lengths_Å": {"In115–O103": 2.14, "In115–O106": 2.21}, "stiff_vibrations_per_cm": [3638], "bonded_neighbours_Å": {"O103": "Zn97 2.04, Zn92 2.09, Zn95 2.09, In115 2.14", "O106": "H112 0.97, Zn102 1.97, In115 2.21", "In115": "O103 2.14, O106 2.21, C117 2.17, C131 2.19"}, "bader_charges_e": {"O103": -1.28, "O106": -1.28, "In115": 1.42}, "gap_eV": {"r²SCAN+rVV10": 1.63, "HSE06-D3(BJ)": 2.66}, "band_edges_from_the_vacuum_eV": {"r²SCAN+rVV10": {"highest_filled": -5.39, "lowest_empty": -3.77}, "HSE06-D3(BJ)": {"highest_filled": -5.98, "lowest_empty": -3.32}}, "dipole_e_Å": -0.34, "other_bonds_since_the_reactants": "Zn91–O105, Zn92–O106, Zn93–O104, Zn94–O106 and Zn95–O107 parted"}, {"state": "the leaving gas", "is": "a molecule of C₂H₆", "lengths_Å": {"H109–C124": 1.09}, "stiff_vibrations_per_cm": [1407, 1502, 1504, 3033, 3093, 3095], "bonded_neighbours_Å": {"H109": "C124 1.09", "C124": "H109 1.09, H129 1.09, H128 1.09, C123 1.52"}, "bader_charges_e": {"H109": -0.02, "C124": 0.06}, "homo_lumo_gap_eV": {"r²SCAN+rVV10": 8.37, "HSE06-D3(BJ)": 8.77}}]}, "structures": {"about": "Positions in Å of the reacting groups and the atoms that hold them, with the vacuum along +z. The slab is periodic in its plane, so two bonded atoms may be printed a cell apart. The minima and saddles are r²SCAN+rVV10's.", "the path's start": "Zn91 -4.68 11.10 15.55; Zn92 0.86 8.11 15.29; Zn95 0.84 11.44 15.37; Zn97 -2.05 9.71 15.32; Zn100 -1.89 12.66 15.54; Zn102 -2.01 6.47 15.46; O103 -2.79 11.07 16.69; O106 -1.62 6.17 17.34; H109 -2.69 10.95 17.64; H112 -1.23 5.27 17.35; In115 -0.71 7.22 19.03; C116 -3.64 8.16 18.87; C117 -2.49 8.15 19.88; H118 -4.56 8.58 19.29; H119 -3.86 7.14 18.53; H120 -3.39 8.74 17.98; H121 -2.78 7.62 20.79; H122 -2.25 9.17 20.20; C123 1.53 9.57 18.37; C124 0.57 8.56 17.75; H125 2.13 10.13 17.64; H126 0.98 10.31 18.96; H127 2.23 9.09 19.05; H128 -0.15 9.05 17.08; H129 1.13 7.75 17.24; C130 1.88 5.49 18.87; C131 0.64 5.63 19.75; H132 1.60 5.28 17.82; H133 2.48 6.41 18.85; H134 2.54 4.68 19.18; H135 0.94 5.83 20.79; H136 0.08 4.69 19.77", "saddle 1": "Zn91 -4.68 11.10 15.56; Zn92 0.85 8.06 15.05; Zn95 0.81 11.33 15.74; Zn97 -2.06 9.78 15.28; Zn100 -1.89 12.74 15.55; Zn102 -1.97 6.51 15.42; O103 -2.86 11.07 16.71; O106 -1.11 6.53 17.20; H109 -2.81 10.88 17.65; H112 -0.86 5.60 17.37; In115 -0.36 7.94 18.63; C116 -3.45 8.18 18.70; C117 -2.24 8.64 19.50; H118 -4.40 8.49 19.17; H119 -3.48 7.09 18.59; H120 -3.45 8.59 17.69; H121 -2.29 8.27 20.53; H122 -2.21 9.73 19.58; C123 0.67 10.81 18.85; C124 0.56 10.03 17.54; H125 1.39 11.62 18.79; H126 -0.30 11.25 19.10; H127 0.96 10.20 19.71; H128 -0.41 9.92 17.06; H129 1.39 9.39 17.23; C130 1.99 5.88 18.49; C131 1.52 7.06 19.34; H132 1.27 5.06 18.50; H133 2.10 6.17 17.44; H134 2.95 5.48 18.82; H135 2.26 7.87 19.32; H136 1.41 6.76 20.38", "saddle 2": "Zn91 -4.68 11.06 15.57; Zn92 0.87 8.03 15.06; Zn95 0.87 11.25 15.71; Zn97 -2.00 9.76 15.41; Zn100 -1.81 12.90 15.45; Zn102 -2.06 6.47 15.38; O103 -2.67 10.46 17.08; O106 -1.70 6.26 17.32; H109 -2.07 11.06 17.53; H112 -1.22 5.40 17.35; In115 -0.88 7.80 18.49; C116 -3.86 8.07 19.02; C117 -2.55 8.46 19.67; H118 -4.72 8.35 19.64; H119 -3.93 7.00 18.83; H120 -3.96 8.58 18.06; H121 -2.42 8.01 20.66; H122 -2.46 9.54 19.79; C123 2.31 11.95 18.21; C124 1.16 11.07 17.70; H125 2.15 13.01 17.99; H126 2.47 11.86 19.29; H127 3.25 11.67 17.72; H128 0.26 11.24 18.30; H129 1.42 10.02 17.89; C130 1.70 6.08 18.48; C131 1.28 7.54 18.28; H132 1.50 5.73 19.49; H133 1.18 5.41 17.80; H134 2.78 5.97 18.30; H135 1.60 7.91 17.31; H136 1.75 8.19 19.01", "saddle 3": "Zn91 -4.80 11.12 15.40; Zn92 0.70 8.10 15.41; Zn95 0.87 11.27 15.55; Zn97 -1.80 9.55 15.42; Zn100 -1.84 12.92 15.42; Zn102 -2.02 6.43 15.37; O103 -0.38 9.14 16.79; O106 -1.54 6.28 17.26; H109 0.39 10.16 17.11; H112 -1.17 5.38 17.36; In115 -0.56 7.79 18.46; C116 -3.41 8.84 18.65; C117 -2.24 8.58 19.59; H118 -4.29 9.22 19.19; H119 -3.73 7.93 18.14; H120 -3.17 9.58 17.89; H121 -2.51 7.87 20.37; H122 -1.93 9.50 20.09; C123 2.37 11.91 17.90; C124 1.14 10.98 17.88; H125 2.16 12.90 17.49; H126 2.73 12.07 18.92; H127 3.20 11.48 17.34; H128 0.35 11.40 18.52; H129 1.46 10.07 18.41; C130 1.87 5.72 18.61; C131 1.54 7.21 18.68; H132 1.39 5.15 19.41; H133 1.53 5.28 17.67; H134 2.95 5.54 18.68; H135 2.08 7.75 17.89; H136 1.91 7.63 19.62", "the path's end": "Zn91 -4.77 11.12 15.41; Zn92 0.74 8.15 15.37; Zn95 0.74 11.10 15.47; Zn97 -1.79 9.63 15.38; Zn100 -1.87 12.96 15.42; Zn102 -2.00 6.48 15.39; O103 -0.17 9.57 16.60; O106 -1.33 6.67 17.23; H109 0.27 11.25 18.80; H112 -1.07 5.77 17.50; In115 -0.33 8.30 18.31; C116 -2.99 9.79 18.52; C117 -1.96 9.15 19.46; H118 -3.84 10.22 19.06; H119 -3.40 9.05 17.82; H120 -2.55 10.59 17.92; H121 -2.42 8.36 20.05; H122 -1.57 9.89 20.16; C123 2.37 11.27 18.28; C124 1.23 11.45 19.27; H125 2.30 12.00 17.47; H126 3.35 11.41 18.75; H127 2.35 10.27 17.84; H128 1.22 12.46 19.69; H129 1.32 10.75 20.11; C130 1.88 6.05 18.63; C131 1.73 7.56 18.50; H132 1.45 5.67 19.56; H133 1.37 5.52 17.81; H134 2.93 5.74 18.60; H135 2.27 7.92 17.61; H136 2.21 8.07 19.34"}, "notes_on_the_results": {"doubts": ["The barrier counts from a well 0.38 eV below the whole adsorbed gas, in which a ligand has passed to the surface (Zn95–C124 formed). It isn't that of a direct exchange."]}, "run_times": ["search for the step's paths with the learned potential PET-MAD and D3(BJ) (136 atoms): 9,691 s on 16 vCPUs (AMD EPYC).", "first guesses at the step's saddles with the learned potential PET-MAD and D3(BJ) (136 atoms): 573 s on 16 vCPUs (AMD EPYC).", "searches for saddles and their ends with a learned potential, and not DFT, 3 runs (136 atoms): 39 to 341 s each on one shared H100.", "turning groups about their bonds, with no energies: 2 s on 4 vCPUs (Intel Xeon).", "relaxations with a learned potential, and not DFT, 2 runs (128 to 136 atoms): 41 to 67 s each on one shared H100.", "checks of the proposed structures with the learned potential PET-MAD and D3(BJ), 2 runs (136 atoms): 50 to 277 s each on 8 vCPUs (AMD EPYC).", "r²SCAN+rVV10 relaxation in our DFT code, with the learned potential PET-MAD choosing the steps, 10 runs (114 to 136 atoms): 48 to 178 s each on 16 vCPUs (AMD EPYC, Intel Xeon).", "r²SCAN+rVV10 single point in our DFT code, with a search for lower electronic states, 19 runs (114 to 136 atoms): 60 to 375 s each on 16 vCPUs (AMD EPYC, Intel Xeon, Intel Xeon 6975P-C).", "r²SCAN+rVV10 relaxation of a molecule in our DFT code, with the learned potential PET-MAD choosing the steps, 3 runs (8 to 22 atoms): 36 to 90 s each on 8 vCPUs (AMD EPYC, Intel Xeon).", "r²SCAN+rVV10 single point of a molecule in our DFT code, with a search for lower electronic states, 3 runs (8 to 22 atoms): 28 to 47 s each on 8 vCPUs (AMD EPYC, Intel Xeon).", "r²SCAN+rVV10 search for saddles and their ends in our DFT code, with the learned potential PET-MAD choosing the steps, 3 runs (136 atoms): 1,285 to 5,506 s each on 16 vCPUs (Intel Xeon).", "search for the lowest product with the learned potential PET-MAD and D3(BJ) (136 atoms): 438 s on 16 vCPUs (AMD EPYC).", "rev-vdW-DF2 single point in our DFT code, with a search for lower electronic states, 2 runs (114 to 128 atoms): 49 to 60 s each on 16 vCPUs (AMD EPYC).", "RPBE single point in our DFT code, with a search for lower electronic states, 2 runs (114 to 128 atoms): 35 to 37 s each on 16 vCPUs (AMD EPYC).", "HSE06-D3(BJ) single point in our DFT code, with a search for lower electronic states (128 atoms): 27 s on one H100.", "ωB97M-V single point in our DFT code, with a search for lower electronic states (128 atoms): 25 s on one H100.", "rev-vdW-DF2 single point of a molecule in our DFT code, with a search for lower electronic states, 2 runs (8 to 22 atoms): 20 to 43 s each on 8 vCPUs (AMD EPYC).", "RPBE single point of a molecule in our DFT code, with a search for lower electronic states, 2 runs (8 to 22 atoms): 26 to 34 s each on 8 vCPUs (AMD EPYC, Intel Xeon).", "HSE06-D3(BJ) single point of a molecule in our DFT code, with a search for lower electronic states (22 atoms): 82 s on 16 vCPUs (Intel Xeon).", "ωB97M-V single point of a molecule in our DFT code, with a search for lower electronic states (22 atoms): 27 s on one H100.", "HSE06-D3(BJ) single point of a molecule in our DFT code, with a search for lower electronic states (8 atoms): 24 s on 8 vCPUs (AMD EPYC).", "ωB97M-V single point of a molecule in our DFT code, with a search for lower electronic states (8 atoms): 54 s on 8 vCPUs (AMD EPYC).", "HSE06-D3(BJ) single point in our DFT code, with a search for lower electronic states (114 atoms): 17 s on one H200.", "ωB97M-V single point in our DFT code, with a search for lower electronic states (114 atoms): 24 s on one H200.", "rev-vdW-DF2 single points on 7 structures in our DFT code, with a search for lower electronic states (136 atoms): 505 s on 16 vCPUs (AMD EPYC 9755).", "RPBE single points on 7 structures in our DFT code, with a search for lower electronic states (136 atoms): 319 s on 16 vCPUs (AMD EPYC).", "HSE06-D3(BJ) single points on 7 structures in our DFT code, with a search for lower electronic states (136 atoms): 131 s on one H100.", "ωB97M-V single points on 7 structures in our DFT code, with a search for lower electronic states (136 atoms): 176 s on one H100.", "r²SCAN+rVV10 force constants by finite differences in our DFT code, 8 runs (114 to 136 atoms): 415 to 2,576 s each on 16 vCPUs (AMD EPYC, Intel Xeon).", "r²SCAN+rVV10 force constants by finite differences in our DFT code, 2 runs (8 to 22 atoms): 84 to 477 s each on 8 vCPUs (AMD EPYC)."]}